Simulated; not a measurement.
{"formula": "BaMg5As4", "space_group": "P-3m1", "property": "point defect", "of": {"defect": "As vacancy", "site": ["As", "2d", "1/3", "2/3", 0.3931]}, "method": {"name": "r²SCAN supercell at one k-point, searched from several starting structures in PBEsol, corrected for its size, and set against HSE06's band edges", "program": "VASP 6.6.1, with our DFT code for the band edges and the permittivity, and pydefect 0.10.1 for the correction", "known_error": "Seven anion vacancies' levels were 0.6 eV from measured ones on average; formation energies were 0.5 eV off for Schottky and Frenkel pairs, nearly all in halides, and a like calculation of neutral oxygen vacancies was 0.8 eV off."}, "notes": ["The remaining notes are on the crystal's structure and ground state.", "The gap in r²SCAN is typically 20 to 30% too narrow, by our tests."], "caution": "Some of these results are doubtful; see the notes after them.", "structure": {"cell": {"a": 4.373, "c": 14.499}, "sites": [["Ba", "1a", 0, 0, 0], ["Mg", "1b", 0, 0, 0.5], ["Mg", "2d", "1/3", "2/3", 0.2051], ["Mg", "2d", "1/3", "2/3", 0.6627], ["As", "2d", "1/3", "2/3", 0.3931], ["As", "2d", "1/3", "2/3", 0.8507]], "relaxed_in": "r²SCAN", "starting_structure": "a calculated one, made by putting other elements into a structure from the Materials Project or the Crystallography Open Database and relaxing it with the learned potential PET-OMat"}, "values": {"host_band_gap_eV": 1.38, "stable_charges": [3, 2, 1, 0], "further_charges_may_be_stable": true, "transition_levels": [{"charges": "+3/+2", "above_valence_band_eV": 0.03, "below_conduction_band_eV": 1.35}, {"charges": "+2/+1", "above_valence_band_eV": 0.32, "below_conduction_band_eV": 1.06}, {"charges": "+1/0", "above_valence_band_eV": 1.37, "below_conduction_band_eV": 0.02, "kind": "shallow donor"}], "formation_energy_with_fermi_level_at_valence_band_top_eV": {"+3": -0.04, "+2": -0.01, "+1": 0.31, "0": 1.68}, "formation_energy_with_fermi_level_in_mid_gap_eV": 1.0, "growth_for_these_energies": {"favours_the_defect": "most", "chemical_potentials_from_elements_at_0_K_eV": {"As": -1.98}, "in_equilibrium_with": ["the phases into which the crystal would decompose, in its place", "elemental Mg", "solid Mg₃As₂ from the Materials Project"]}, "opposite_growth": {"chemical_potentials_from_elements_at_0_K_eV": {"As": -0.06}, "in_equilibrium_with": ["the phases into which the crystal would decompose, in its place", "solid Mg₃As₂ from the Materials Project", "solid MgAs₄ from the Materials Project"], "adds_to_formation_energy_eV": 1.92}, "unpaired_electrons": {"+3": 0, "+2": 1, "+1": 0}, "capture_of_a_carrier": {"charge_before": 2, "captures": "electron", "zero_phonon_line_eV": 1.06, "relaxation_energy_eV": 0.43, "mean_phonon_energy_meV": 24, "huang_rhys_factor": 17.8, "classical_barrier_to_nonradiative_capture_eV": 0.23, "emission_peak_if_radiative_eV": 0.63, "emission_width_at_300_K_eV": 0.37}}, "ground_state": {"method": "r²SCAN", "program": "our DFT code", "energy_above_hull_meV_per_atom": 27, "magnetic_order": "none"}, "notes_on_the_results": {"notes": ["Charges from +3 to +1 were calculated, in a supercell of 70 atoms whose images lie 11.6 Å apart. There, at one mean-value k-point, away from Γ, VASP relaxed seven defect structures with PBEsol, and then, with r²SCAN, the best at each charge that the defect held. A relaxation stops, often at its first step in the second functional, once it is predicted to gain under 4 meV more in the first or 8 meV in the second, and that gain is counted. One that runs out of steps may have up to 50 meV left. The size correction (after Kumagai and Oba) uses a static permittivity of 19.5 to 19.7 by axis. Of two sites it is on the one that is lowest at a charge of +3, by 0.16 eV in PBEsol. Its other charges were started only there, and on another site its levels may differ.", "Aligned by the mean electrostatic potential, HSE06's valence-band top lies 0.22 eV below r²SCAN's, and its conduction-band bottom 0.05 eV above r²SCAN's, whose gap is 1.12 eV with the supercell's settings. Unless it is said below, a deep level stays put while those edges move, so its depth changes by that edge's shift.", "The level (+1/0) is shallow: no supercell had that charge, and a hydrogen-like model with a calculated band mass of 0.44 free-electron masses binds it by roughly 0.016 eV.", "At a charge of +3, its 7 nearest Mg (at first 2.65 to 2.96 Å away) move about 0.35 Å outwards. At a charge of +2, with one unpaired electron and 52% of the atoms' spin on four As and four Mg, its 7 nearest Mg (at first 2.65 to 2.96 Å away) move by 0.1 to 0.3 Å outwards. At a charge of +1, its 7 nearest Mg (at first 2.65 to 2.96 Å away) move by up to 0.3 Å outwards and 0.1 Å inwards.", "These energies put the crystal 27 meV per atom above its competing phases of other formulas, which is within the functional's error, so it is taken as level with them, which narrows the chemical potentials' range or fixes them.", "At a charge of +2 the defect can capture an electron from the conduction-band bottom, which frees 1.06 eV. The atoms then move, by 2.9 amu^½ Å in mass-weighted distance, and give 0.43 eV to phonons, so the emission peaks at 0.63 eV. Of that relaxation, 0.11 eV is the correction for the cell's size, mostly for the ions' polarisation beyond it. The motion and its forces are only those within the cell. By the forces that set off that motion, the phonons' mean energy is 24 meV, and so the Huang–Rhys factor is 18. That makes the band 0.24 eV wide at half its height in the cold, and 0.37 eV at 300 K. The two states' parabolas cross 0.23 eV up, which is the classical barrier to capture without light. Any error in HSE06's gap passes into these energies. Stiff modes rule the phonons' mean energy, so the Huang–Rhys factor is a lower bound. In our tests in GaN, this method's emission peaks were 0.15 to 0.9 eV too low.", "No run was made at a charge of 0, so a deeper state there isn't ruled out. No run was made at a negative charge, since the search stops where PBEsol shows no level of the defect's own for more electrons, so such a state isn't ruled out. That near the valence-band top, and at so high a charge, (+3/+2) may not lie in the gap at all, given the error of the correction for the cell's size. No search was made for a distortion that traps its electron on the host's atoms, and one so light is taken to stay free.", "With the Fermi level less than 0.01 eV above the valence-band top its energy is below zero, so it would form until it had pushed the Fermi level back.", "The level (+3/+2) lies inside r²SCAN's own valence band, and would leave the gap if it moved with that edge to HSE06's."]}, "run_times": {"this_property": ["Our DFT code, r²SCAN single point (10 atoms, 54 k-points): 6 s on 4 vCPUs (AMD EPYC).", "Our DFT code, HSE06 single point with band energies (10 atoms, 72 k-points, bands at 1 k-point): 47 s on 16 vCPUs (AMD EPYC).", "Our DFT code, r²SCAN single point with band energies (10 atoms, 98 k-points, bands at 4 k-points): 7 s on 4 vCPUs (AMD EPYC).", "Our DFT code, r²SCAN DFPT Γ-point phonons, permittivity and Born charges with their ground state (10 atoms, 72 k-points, 300-point k-mesh for the density and further k-points of its own for the field's response): 47 s on 16 vCPUs (AMD EPYC).", "pydefect, finite-size charge corrections, 12 runs: 2 to 5 s each on 4 vCPUs, summing to 38 s.", "Its runs, timed or not, include those on the perfect crystal, and any on an element, but not those behind its hull of competing phases."]}}